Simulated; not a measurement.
{"formula": "AgIrF7", "space_group": "Pnma", "property": "orbital make-up of the electronic states", "method": {"name": "r²SCAN, with Löwdin's projections of the states", "program": "our DFT code", "known_error": "In our tests on 61 crystals, our DFT code and VASP agreed within 0.05 eV on a centre and 1 point on a share nine times in ten, but another choice of orbitals often changes a share by 10 to 60% of itself, and typically moves a centre by 0.1 eV, or by 0.3 for an early metal's d and 0.7 for a metal's p."}, "notes": ["Our DFT code projects the states on free atoms' orbitals, made orthogonal by Löwdin's method, and our own script averages over energy, so counts and shares are approximate.", "A shell's centre is the mean energy of the middle 80% of its filled states, over all its element's atoms, and its marks are the means around their 10% and 90% points. Its count includes its share of the bonds, so a formally empty shell has one too.", "What a shell has below the lowest energy that is counted, as in the 2s bands of N, O and F, is left out, so its count can be short.", "Energies are from the valence-band top, and states are counted down to −12 eV. A shell may have gaps between its marks, so its centre is a mean and needn't be a level. Weight in a distant band can pull a mark far out, and the centre too.", "The shares of the highest filled and the lowest empty state are means over any states that are degenerate with them. Those within 0.3 eV can differ, since a flatter band nearby can outweigh that state.", "The rest of the states lies in shells that aren't named, such as most elements' outer s, or in no orbital, as between the atoms. Most metals' empty p shells aren't projected on, so their neighbours' counts and shares take in part of that weight.", "These states are calculated without spin–orbit coupling, which would split Ir 5d.", "The remaining notes are on the crystal's structure and ground state.", "The magnetic orders were compared without spin–orbit coupling, which is strong on Ir, and can change which is lowest.", "r²SCAN can choose the wrong magnetic order, or give one to a crystal that really has none."], "caution": "The crystal's structure or ground state is in some doubt; see the notes after the results.", "structure": {"cell": {"a": 7.891, "b": 7.078, "c": 10.388}, "sites": [["Ag", "4c", 0.1497, 0.25, 0.245], ["Ir", "4c", 0.3057, 0.25, 0.5587], ["F", "4c", 0.0209, 0.25, 0.0154], ["F", "4c", 0.0945, 0.25, 0.6317], ["F", "4c", 0.4012, 0.25, 0.2039], ["F", "8d", 0.119, 0.5657, 0.1793], ["F", "8d", 0.2352, 0.0674, 0.4365]], "relaxed_in": "r²SCAN", "starting_structure": "a calculated one from the Open Quantum Materials Database"}, "values": {"filled_shells": {"Ag 4d": {"electrons_per_atom": 9.4, "centre_eV": -2.28, "lower_mark_eV": -4.8, "upper_mark_eV": -1.0}, "Ir 5d": {"electrons_per_atom": 6.0, "centre_eV": -4.95, "lower_mark_eV": -7.6, "upper_mark_eV": -0.5}, "F 2p": {"electrons_per_atom": 5.5, "centre_eV": -4.16, "lower_mark_eV": -6.8, "upper_mark_eV": -1.9}}, "shares_within_0.3_eV_of_the_valence_band_top_percent": {"Ir 5d": 44, "F 2p": 38, "Ag 4d": 14, "the rest": 3}, "shares_within_0.3_eV_of_the_conduction_band_bottom_percent": {"Ag 4d": 42, "F 2p": 35, "Ir 5d": 18, "the rest": 5}, "shares_of_the_highest_filled_state_percent": {"Ir 5d": 53, "F 2p": 40, "Ag 4d": 5, "the rest": 2}, "shares_of_the_lowest_empty_state_percent": {"Ag 4d": 58, "F 2p": 29, "Ir 5d": 6, "the rest": 6}}, "ground_state": {"method": "r²SCAN", "program": "our DFT code", "energy_above_hull_meV_per_atom": 7, "magnetic_order": "antiferromagnetic"}, "notes_on_the_results": {"notes": ["The remaining notes are on the crystal's structure and ground state.", "The crystal's relaxation moved far from the starting structure.", "The ground state's band edges weren't searched for again with spin–orbit coupling, so its gap with that may be too wide.", "Without a U, the gap in r²SCAN of a compound with moments on an open d shell can be several times too narrow."]}, "run_times": {"this_property": ["Our DFT code, r²SCAN single point with density of states (36 atoms, 48 k-points, 336-point k-mesh for the density of states, spin-polarised): 8.0 min on 16 vCPUs (Intel Xeon)."]}}